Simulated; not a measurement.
{"series": "Hf0.5Zr0.5O2 with 2 X on cation sites and 1 anion vacancy, in a cell of 32 formula units, as a (001) film at 0% strain", "what_changes": "the element X", "about": "These values are gathered from the members' own records, and the series may have further members that aren't given here. A pair of members is compared in the methods that have both. The methods disagree on it if two put it in opposite orders, each by more than any stated margin, and it's otherwise too close to tell if one is within that margin. Signs are counted likewise. A percentage is null where the mean size is within the margin. Agreement between methods doesn't show that they're right.", "quantities": [{"quantity": "the monoclinic (P2₁/c) phase's energy over that of the polar phase in the film's named orientation, in meV per formula unit", "methods_and_checks": ["DFT, from structures that the learned potential PET-MAD proposed. Each semilocal functional has its own relaxations, and any other method is a single point on those of r²SCAN+rVV10. A film is a bulk cell, strained from its own composition's stress-free polar phase. This phase takes its lowest orientation on that plane in r²SCAN+rVV10, while the polar one that it's set against isn't turned. The other methods mostly keep that orientation, which needn't be their lowest. The nearest checks against measurements follow, for r²SCAN+rVV10. The tetragonal phase's energy over the monoclinic's at 0 K, against the heats of that change in hot HfO2 and ZrO2: 28% too high on 2 values (mark 30%); the change is 98% off. This missed our marks. Whether the dopants with which one lab found a high remanent polarisation (Y, La, Sr, Ba, Nd, Sm and Er) favour polar over monoclinic HfO2, at 6.25%, more than those with a low one (Al, Ga, In, Mg, Co and Ni): 42 of 42 pairs go the right way. This met our marks. The order within either group wasn't tested. Which way HfO2's phases move with more Y, Sr, Ba, Mg or Ce, against experiment: 5 of 6 go the right way. This met our marks. The wrong one is Mg's."], "members": [{"member": "Al", "r²SCAN+rVV10": -23.6, "r²SCAN": -36.6, "PBEsol": -41.0, "LDA": -29.9, "HSE06": -46.5}, {"member": "Y", "r²SCAN+rVV10": -19.9, "r²SCAN": -35.0, "PBEsol": -37.2, "LDA": -24.8, "HSE06": -44.3}, {"member": "La", "r²SCAN+rVV10": -8.3, "r²SCAN": -20.3, "PBEsol": -23.4, "LDA": -12.6, "HSE06": -27.1}, {"member": "Gd", "r²SCAN+rVV10": -16.1, "r²SCAN": -31.8, "PBEsol": -34.3, "LDA": -21.8, "HSE06": -40.8}, {"member": "Ga", "r²SCAN+rVV10": -25.2, "r²SCAN": -38.1, "PBEsol": -41.8, "LDA": -30.7, "HSE06": -47.3}, {"member": "Sc", "r²SCAN+rVV10": -32.9, "r²SCAN": -46.5, "PBEsol": -48.5, "LDA": -37.7, "HSE06": -54.6}, {"member": "Er", "r²SCAN+rVV10": -21.7, "r²SCAN": -36.6, "PBEsol": -38.6, "LDA": -26.5, "HSE06": -45.2}, {"member": "Lu", "r²SCAN+rVV10": -26.0, "r²SCAN": -39.6, "PBEsol": -42.0, "LDA": -31.6, "HSE06": -46.8}], "agreement": {"margin": 2.0, "all methods": {"on_each_member's_sign": {"agree": 8, "disagree": 0}, "on_each_pair's_order": {"agree": 20, "disagree": 0, "too_close_to_tell": 8}}, "r²SCAN against r²SCAN+rVV10": {"on_each_member's_sign": {"agree": 8, "disagree": 0}, "on_each_pair's_order": {"agree": 22, "disagree": 0, "too_close_to_tell": 6}, "mean_difference": -13.9, "mean_absolute_difference_as_percent_of_the_mean_size": 63.8, "mean_absolute_difference_in_changes_between_members_as_percent_of_their_mean_size": 17.8}, "PBEsol against r²SCAN+rVV10": {"on_each_member's_sign": {"agree": 8, "disagree": 0}, "on_each_pair's_order": {"agree": 23, "disagree": 0, "too_close_to_tell": 5}, "mean_difference": -16.6, "mean_absolute_difference_as_percent_of_the_mean_size": 76.6, "mean_absolute_difference_in_changes_between_members_as_percent_of_their_mean_size": 14.6}, "LDA against r²SCAN+rVV10": {"on_each_member's_sign": {"agree": 8, "disagree": 0}, "on_each_pair's_order": {"agree": 23, "disagree": 0, "too_close_to_tell": 5}, "mean_difference": -5.24, "mean_absolute_difference_as_percent_of_the_mean_size": 24.1, "mean_absolute_difference_in_changes_between_members_as_percent_of_their_mean_size": 9.0}, "HSE06 against r²SCAN+rVV10": {"on_each_member's_sign": {"agree": 8, "disagree": 0}, "on_each_pair's_order": {"agree": 22, "disagree": 0, "too_close_to_tell": 6}, "mean_difference": -22.4, "mean_absolute_difference_as_percent_of_the_mean_size": 103.0, "mean_absolute_difference_in_changes_between_members_as_percent_of_their_mean_size": 27.3}}}, {"quantity": "the tetragonal (P4₂/nmc) phase's energy over that of the polar phase in the film's named orientation, in meV per formula unit", "methods_and_checks": ["DFT, from structures that the learned potential PET-MAD proposed. Each semilocal functional has its own relaxations, and any other method is a single point on those of r²SCAN+rVV10. A film is a bulk cell, strained from its own composition's stress-free polar phase. This phase takes its lowest orientation on that plane in r²SCAN+rVV10, while the polar one that it's set against isn't turned. The other methods mostly keep that orientation, which needn't be their lowest. The nearest checks against measurements follow, for r²SCAN+rVV10. The tetragonal phase's energy over the monoclinic's at 0 K, against the heats of that change in hot HfO2 and ZrO2: 28% too high on 2 values (mark 30%); the change is 98% off. This missed our marks. Whether the dopants with which one lab found a high remanent polarisation (Y, La, Sr, Ba, Nd, Sm and Er) favour polar over monoclinic HfO2, at 6.25%, more than those with a low one (Al, Ga, In, Mg, Co and Ni): 42 of 42 pairs go the right way. This met our marks. The order within either group wasn't tested. Which way HfO2's phases move with more Y, Sr, Ba, Mg or Ce, against experiment: 5 of 6 go the right way. This met our marks. The wrong one is Mg's."], "members": [{"member": "Al", "note": "Its own record lists a doubt. The cell that is listed as tetragonal is so only on average. It has distorted with the cell's own period, and only 50% of the Hf and Zr that could have eight bonds keep them. An undistorted tetragonal phase would lie higher.", "r²SCAN+rVV10": 13.8, "r²SCAN": 11.8, "PBEsol": 13.0, "LDA": 9.5, "HSE06": 13.2}, {"member": "Y", "note": "Its own record lists a doubt. The cell that is listed as tetragonal is so only on average. It has distorted with the cell's own period, and only 46% of the Hf and Zr that could have eight bonds keep them. An undistorted tetragonal phase would lie higher.", "r²SCAN+rVV10": 28.2, "r²SCAN": 29.3, "PBEsol": 26.7, "LDA": 19.3, "HSE06": 28.5}, {"member": "La", "note": "No value, as the tetragonal phase distorted past our own limits for counting it as that phase."}, {"member": "Gd", "r²SCAN+rVV10": 27.6, "r²SCAN": 28.2, "PBEsol": 25.1, "LDA": 17.4, "HSE06": 26.4}, {"member": "Ga", "note": "Its own record lists a doubt. The cell that is listed as tetragonal is so only on average. It has distorted with the cell's own period, and only 65% of the Hf and Zr that could have eight bonds keep them. An undistorted tetragonal phase would lie higher.", "r²SCAN+rVV10": 16.3, "r²SCAN": 17.1, "PBEsol": 16.2, "LDA": 9.9, "HSE06": 17.4}, {"member": "Sc", "r²SCAN+rVV10": 40.4, "r²SCAN": 43.3, "PBEsol": 39.7, "LDA": 30.3, "HSE06": 42.6}, {"member": "Er", "note": "Its own record lists a doubt. The cell that is listed as tetragonal is so only on average. It has distorted with the cell's own period, and only 53% of the Hf and Zr that could have eight bonds keep them. An undistorted tetragonal phase would lie higher.", "r²SCAN+rVV10": 28.8, "r²SCAN": 30.2, "PBEsol": 27.6, "LDA": 20.4, "HSE06": 28.8}, {"member": "Lu", "note": "Its own record lists a doubt. The cell that is listed as tetragonal is so only on average. It has distorted with the cell's own period, and only 46% of the Hf and Zr that could have eight bonds keep them. An undistorted tetragonal phase would lie higher.", "r²SCAN+rVV10": 33.0, "r²SCAN": 34.6, "PBEsol": 31.8, "LDA": 23.5, "HSE06": 32.5}], "agreement": {"margin": 2.0, "all methods": {"on_each_member's_sign": {"agree": 7, "disagree": 0}, "on_each_pair's_order": {"agree": 17, "disagree": 0, "too_close_to_tell": 4}}, "r²SCAN against r²SCAN+rVV10": {"on_each_member's_sign": {"agree": 7, "disagree": 0}, "on_each_pair's_order": {"agree": 18, "disagree": 0, "too_close_to_tell": 3}, "mean_difference": 0.914, "mean_absolute_difference_as_percent_of_the_mean_size": 5.5, "mean_absolute_difference_in_changes_between_members_as_percent_of_their_mean_size": 15.1}, "PBEsol against r²SCAN+rVV10": {"on_each_member's_sign": {"agree": 7, "disagree": 0}, "on_each_pair's_order": {"agree": 18, "disagree": 0, "too_close_to_tell": 3}, "mean_difference": -1.14, "mean_absolute_difference_as_percent_of_the_mean_size": 4.3, "mean_absolute_difference_in_changes_between_members_as_percent_of_their_mean_size": 8.0}, "LDA against r²SCAN+rVV10": {"on_each_member's_sign": {"agree": 7, "disagree": 0}, "on_each_pair's_order": {"agree": 17, "disagree": 0, "too_close_to_tell": 4}, "mean_difference": -8.26, "mean_absolute_difference_as_percent_of_the_mean_size": 30.7, "mean_absolute_difference_in_changes_between_members_as_percent_of_their_mean_size": 22.9}, "HSE06 against r²SCAN+rVV10": {"on_each_member's_sign": {"agree": 7, "disagree": 0}, "on_each_pair's_order": {"agree": 18, "disagree": 0, "too_close_to_tell": 3}, "mean_difference": 0.186, "mean_absolute_difference_as_percent_of_the_mean_size": 3.1, "mean_absolute_difference_in_changes_between_members_as_percent_of_their_mean_size": 12.6}}}, {"quantity": "the best-oriented polar phase's energy over that of the polar phase in the film's named orientation, in meV per formula unit", "methods_and_checks": ["DFT, from structures that the learned potential PET-MAD proposed. Each semilocal functional has its own relaxations, and any other method is a single point on those of r²SCAN+rVV10. A film is a bulk cell, strained from its own composition's stress-free polar phase. This phase takes its lowest orientation on that plane in r²SCAN+rVV10, while the polar one that it's set against isn't turned. The other methods mostly keep that orientation, which needn't be their lowest. The nearest checks against measurements follow, for r²SCAN+rVV10. The tetragonal phase's energy over the monoclinic's at 0 K, against the heats of that change in hot HfO2 and ZrO2: 28% too high on 2 values (mark 30%); the change is 98% off. This missed our marks. Whether the dopants with which one lab found a high remanent polarisation (Y, La, Sr, Ba, Nd, Sm and Er) favour polar over monoclinic HfO2, at 6.25%, more than those with a low one (Al, Ga, In, Mg, Co and Ni): 42 of 42 pairs go the right way. This met our marks. The order within either group wasn't tested. Which way HfO2's phases move with more Y, Sr, Ba, Mg or Ce, against experiment: 5 of 6 go the right way. This met our marks. The wrong one is Mg's."], "members": [{"member": "Al", "r²SCAN+rVV10": 0.0, "r²SCAN": 0.0, "PBEsol": 0.0, "LDA": 0.0, "HSE06": 0.0}, {"member": "Y", "r²SCAN+rVV10": 0.0, "r²SCAN": 0.0, "PBEsol": 0.0, "LDA": 0.0, "HSE06": 0.0}, {"member": "La", "r²SCAN+rVV10": 0.0, "r²SCAN": 0.0, "PBEsol": 0.0, "LDA": 0.0, "HSE06": 0.0}, {"member": "Gd", "r²SCAN+rVV10": 0.0, "r²SCAN": 0.0, "PBEsol": 0.0, "LDA": 0.0, "HSE06": 0.0}, {"member": "Ga", "r²SCAN+rVV10": 0.0, "r²SCAN": 0.0, "PBEsol": 0.0, "LDA": 0.0, "HSE06": 0.0}, {"member": "Sc", "r²SCAN+rVV10": 0.0, "r²SCAN": 0.0, "PBEsol": 0.0, "LDA": 0.0, "HSE06": 0.0}, {"member": "Er", "r²SCAN+rVV10": 0.0, "r²SCAN": 0.0, "PBEsol": 0.0, "LDA": 0.0, "HSE06": 0.0}, {"member": "Lu", "r²SCAN+rVV10": 0.0, "r²SCAN": 0.0, "PBEsol": 0.0, "LDA": 0.0, "HSE06": 0.0}], "agreement": {"margin": 2.0, "all methods": {"on_each_member's_sign": {"agree": 0, "disagree": 0, "too_close_to_tell": 8}, "on_each_pair's_order": {"agree": 0, "disagree": 0, "too_close_to_tell": 28}}, "r²SCAN against r²SCAN+rVV10": {"on_each_member's_sign": {"agree": 0, "disagree": 0, "too_close_to_tell": 8}, "on_each_pair's_order": {"agree": 0, "disagree": 0, "too_close_to_tell": 28}, "mean_difference": 0.0, "mean_absolute_difference_as_percent_of_the_mean_size": null, "mean_absolute_difference_in_changes_between_members_as_percent_of_their_mean_size": null}, "PBEsol against r²SCAN+rVV10": {"on_each_member's_sign": {"agree": 0, "disagree": 0, "too_close_to_tell": 8}, "on_each_pair's_order": {"agree": 0, "disagree": 0, "too_close_to_tell": 28}, "mean_difference": 0.0, "mean_absolute_difference_as_percent_of_the_mean_size": null, "mean_absolute_difference_in_changes_between_members_as_percent_of_their_mean_size": null}, "LDA against r²SCAN+rVV10": {"on_each_member's_sign": {"agree": 0, "disagree": 0, "too_close_to_tell": 8}, "on_each_pair's_order": {"agree": 0, "disagree": 0, "too_close_to_tell": 28}, "mean_difference": 0.0, "mean_absolute_difference_as_percent_of_the_mean_size": null, "mean_absolute_difference_in_changes_between_members_as_percent_of_their_mean_size": null}, "HSE06 against r²SCAN+rVV10": {"on_each_member's_sign": {"agree": 0, "disagree": 0, "too_close_to_tell": 8}, "on_each_pair's_order": {"agree": 0, "disagree": 0, "too_close_to_tell": 28}, "mean_difference": 0.0, "mean_absolute_difference_as_percent_of_the_mean_size": null, "mean_absolute_difference_in_changes_between_members_as_percent_of_their_mean_size": null}}}, {"quantity": "the polar phase's gap, in eV", "methods_and_checks": ["DFT, from structures that the learned potential PET-MAD proposed. Each semilocal functional has its own relaxations, and any other method is a single point on those of r²SCAN+rVV10. A film is a bulk cell, strained from its own composition's stress-free polar phase. The gap counts a defect's level. The nearest checks against measurements follow. The HSE06 gap, against a film of Hf0.5Zr0.5O2: 6% too high on 1 value (mark 10%). This met our marks."], "members": [{"member": "Al", "r²SCAN+rVV10": 4.05, "r²SCAN": 4.07, "PBEsol": 3.6, "LDA": 3.61, "HSE06": 5.17}, {"member": "Y", "r²SCAN+rVV10": 3.79, "r²SCAN": 3.87, "PBEsol": 3.4, "LDA": 3.36, "HSE06": 4.9}, {"member": "La", "r²SCAN+rVV10": 3.94, "r²SCAN": 3.98, "PBEsol": 3.47, "LDA": 3.45, "HSE06": 5.0}, {"member": "Gd", "r²SCAN+rVV10": 3.77, "r²SCAN": 3.84, "PBEsol": 3.37, "LDA": 3.34, "HSE06": 4.87}, {"member": "Ga", "r²SCAN+rVV10": 4.02, "r²SCAN": 4.04, "PBEsol": 3.57, "LDA": 3.59, "HSE06": 5.14}, {"member": "Sc", "r²SCAN+rVV10": 3.88, "r²SCAN": 3.95, "PBEsol": 3.49, "LDA": 3.45, "HSE06": 5.03}, {"member": "Er", "r²SCAN+rVV10": 3.78, "r²SCAN": 3.86, "PBEsol": 3.39, "LDA": 3.35, "HSE06": 4.9}, {"member": "Lu", "r²SCAN+rVV10": 3.8, "r²SCAN": 3.88, "PBEsol": 3.4, "LDA": 3.36, "HSE06": 4.93}], "agreement": {"margin": 0.03, "all methods": {"on_each_member's_sign": {"agree": 8, "disagree": 0}, "on_each_pair's_order": {"agree": 20, "disagree": 0, "too_close_to_tell": 8}}, "r²SCAN against r²SCAN+rVV10": {"on_each_member's_sign": {"agree": 8, "disagree": 0}, "on_each_pair's_order": {"agree": 20, "disagree": 0, "too_close_to_tell": 8}, "mean_difference": 0.0575, "mean_absolute_difference_as_percent_of_the_mean_size": 1.5, "mean_absolute_difference_in_changes_between_members_as_percent_of_their_mean_size": 22.8}, "PBEsol against r²SCAN+rVV10": {"on_each_member's_sign": {"agree": 8, "disagree": 0}, "on_each_pair's_order": {"agree": 20, "disagree": 0, "too_close_to_tell": 8}, "mean_difference": -0.417, "mean_absolute_difference_as_percent_of_the_mean_size": 10.8, "mean_absolute_difference_in_changes_between_members_as_percent_of_their_mean_size": 28.2}, "LDA against r²SCAN+rVV10": {"on_each_member's_sign": {"agree": 8, "disagree": 0}, "on_each_pair's_order": {"agree": 20, "disagree": 0, "too_close_to_tell": 8}, "mean_difference": -0.44, "mean_absolute_difference_as_percent_of_the_mean_size": 11.3, "mean_absolute_difference_in_changes_between_members_as_percent_of_their_mean_size": 13.6}, "HSE06 against r²SCAN+rVV10": {"on_each_member's_sign": {"agree": 8, "disagree": 0}, "on_each_pair's_order": {"agree": 20, "disagree": 0, "too_close_to_tell": 8}, "mean_difference": 1.11, "mean_absolute_difference_as_percent_of_the_mean_size": 28.7, "mean_absolute_difference_in_changes_between_members_as_percent_of_their_mean_size": 22.0}}}, {"quantity": "the barrier to uniform reversal by the tetragonal structure, in meV per formula unit", "methods_and_checks": ["DFT, from structures that the learned potential PET-MAD proposed. Each semilocal functional has its own relaxations, and any other method is a single point on those of r²SCAN+rVV10. A film is a bulk cell, strained from its own composition's stress-free polar phase. A barrier is its top over the starting state, so it leaves out the larger climb from any lower structure on the way. Barriers have no measured values. The nearest checks against measurements follow, for r²SCAN+rVV10. The steepest slope of a uniform reversal's energy against its polarisation, on the route where it's least, against the coercive fields along c of (111) HfO2 films with Ce, Y or Zr: 7.7 times as large on 5 values (mark 50%). This missed our marks. Films switch by nuclei and moving walls."], "members": [{"member": "Al", "r²SCAN+rVV10": 49.1, "r²SCAN": 44.5, "PBEsol": 45.3, "LDA": 50.1, "HSE06": 44.2}, {"member": "Y", "note": "Its own record lists a doubt. In r²SCAN the band by the tetragonal structure settled on another way than in r²SCAN+rVV10, so its top (61.1 meV per formula unit) isn't counted as this route's barrier.", "r²SCAN+rVV10": 47.5, "PBEsol": 45.4, "LDA": 40.6, "HSE06": 45.8}, {"member": "La", "r²SCAN+rVV10": 56.8, "r²SCAN": 54.4, "PBEsol": 51.6, "LDA": 50.4, "HSE06": 51.1}, {"member": "Gd", "r²SCAN+rVV10": 50.0, "r²SCAN": 52.7, "PBEsol": 47.1, "LDA": 41.8, "HSE06": 48.0}, {"member": "Ga", "r²SCAN+rVV10": 45.4, "r²SCAN": 44.1, "PBEsol": 42.9, "LDA": 45.3, "HSE06": 41.0}, {"member": "Sc", "r²SCAN+rVV10": 48.9, "r²SCAN": 50.5, "PBEsol": 47.3, "LDA": 44.4, "HSE06": 47.3}, {"member": "Er", "r²SCAN+rVV10": 47.3, "r²SCAN": 50.0, "PBEsol": 45.6, "LDA": 40.7, "HSE06": 45.8}, {"member": "Lu", "r²SCAN+rVV10": 46.9, "r²SCAN": 49.8, "PBEsol": 46.4, "LDA": 41.9, "HSE06": 45.5}], "agreement": {"margin": 2.0, "all methods": {"on_each_member's_sign": {"agree": 8, "disagree": 0}, "on_each_pair's_order": {"agree": 5, "disagree": 9, "too_close_to_tell": 14}}, "PBEsol against r²SCAN+rVV10": {"on_each_member's_sign": {"agree": 8, "disagree": 0}, "on_each_pair's_order": {"agree": 11, "disagree": 0, "too_close_to_tell": 17}, "mean_difference": -2.54, "mean_absolute_difference_as_percent_of_the_mean_size": 5.2, "mean_absolute_difference_in_changes_between_members_as_percent_of_their_mean_size": 46.9}, "LDA against r²SCAN+rVV10": {"on_each_member's_sign": {"agree": 8, "disagree": 0}, "on_each_pair's_order": {"agree": 8, "disagree": 2, "too_close_to_tell": 18}, "mean_difference": -4.59, "mean_absolute_difference_as_percent_of_the_mean_size": 9.9, "mean_absolute_difference_in_changes_between_members_as_percent_of_their_mean_size": 103.9}, "HSE06 against r²SCAN+rVV10": {"on_each_member's_sign": {"agree": 8, "disagree": 0}, "on_each_pair's_order": {"agree": 14, "disagree": 0, "too_close_to_tell": 14}, "mean_difference": -2.9, "mean_absolute_difference_as_percent_of_the_mean_size": 5.9, "mean_absolute_difference_in_changes_between_members_as_percent_of_their_mean_size": 54.7}, "r²SCAN against r²SCAN+rVV10": {"on_each_member's_sign": {"agree": 7, "disagree": 0}, "on_each_pair's_order": {"agree": 9, "disagree": 1, "too_close_to_tell": 11}, "mean_difference": 0.229, "mean_absolute_difference_as_percent_of_the_mean_size": 5.3, "mean_absolute_difference_in_changes_between_members_as_percent_of_their_mean_size": 87.0}}}, {"quantity": "the barrier to uniform reversal across the cation planes, in meV per formula unit", "methods_and_checks": ["DFT, from structures that the learned potential PET-MAD proposed. Each semilocal functional has its own relaxations, and any other method is a single point on those of r²SCAN+rVV10. A film is a bulk cell, strained from its own composition's stress-free polar phase. A barrier is its top over the starting state, so it leaves out the larger climb from any lower structure on the way. Barriers have no measured values. The nearest checks against measurements follow, for r²SCAN+rVV10. The steepest slope of a uniform reversal's energy against its polarisation, on the route where it's least, against the coercive fields along c of (111) HfO2 films with Ce, Y or Zr: 7.7 times as large on 5 values (mark 50%). This missed our marks. Films switch by nuclei and moving walls."], "members": [{"member": "Al", "r²SCAN+rVV10": 146.1, "r²SCAN": 160.8, "PBEsol": 144.9, "LDA": 139.8, "HSE06": 175.5}, {"member": "Y", "r²SCAN+rVV10": 149.7, "r²SCAN": 161.3, "PBEsol": 151.8, "LDA": 149.6, "HSE06": 179.3}, {"member": "La", "r²SCAN+rVV10": 139.2, "r²SCAN": 150.2, "PBEsol": 141.0, "LDA": 138.5, "HSE06": 167.2}, {"member": "Gd", "r²SCAN+rVV10": 145.3, "r²SCAN": 156.9, "PBEsol": 147.6, "LDA": 145.3, "HSE06": 174.5}, {"member": "Ga", "r²SCAN+rVV10": 143.7, "r²SCAN": 158.2, "PBEsol": 144.0, "LDA": 139.1, "HSE06": 174.1}, {"member": "Sc", "r²SCAN+rVV10": 151.7, "r²SCAN": 162.4, "PBEsol": 152.5, "LDA": 150.2, "HSE06": 179.6}, {"member": "Er", "r²SCAN+rVV10": 150.4, "r²SCAN": 162.2, "PBEsol": 152.6, "LDA": 150.3, "HSE06": 180.1}, {"member": "Lu", "r²SCAN+rVV10": 153.9, "r²SCAN": 165.7, "PBEsol": 156.0, "LDA": 154.0, "HSE06": 184.0}], "agreement": {"margin": 2.0, "all methods": {"on_each_member's_sign": {"agree": 8, "disagree": 0}, "on_each_pair's_order": {"agree": 17, "disagree": 1, "too_close_to_tell": 10}}, "r²SCAN against r²SCAN+rVV10": {"on_each_member's_sign": {"agree": 8, "disagree": 0}, "on_each_pair's_order": {"agree": 20, "disagree": 0, "too_close_to_tell": 8}, "mean_difference": 12.2, "mean_absolute_difference_as_percent_of_the_mean_size": 8.3, "mean_absolute_difference_in_changes_between_members_as_percent_of_their_mean_size": 28.6}, "PBEsol against r²SCAN+rVV10": {"on_each_member's_sign": {"agree": 8, "disagree": 0}, "on_each_pair's_order": {"agree": 22, "disagree": 0, "too_close_to_tell": 6}, "mean_difference": 1.3, "mean_absolute_difference_as_percent_of_the_mean_size": 1.1, "mean_absolute_difference_in_changes_between_members_as_percent_of_their_mean_size": 23.6}, "LDA against r²SCAN+rVV10": {"on_each_member's_sign": {"agree": 8, "disagree": 0}, "on_each_pair's_order": {"agree": 20, "disagree": 0, "too_close_to_tell": 8}, "mean_difference": -1.65, "mean_absolute_difference_as_percent_of_the_mean_size": 1.1, "mean_absolute_difference_in_changes_between_members_as_percent_of_their_mean_size": 44.9}, "HSE06 against r²SCAN+rVV10": {"on_each_member's_sign": {"agree": 8, "disagree": 0}, "on_each_pair's_order": {"agree": 22, "disagree": 0, "too_close_to_tell": 6}, "mean_difference": 29.3, "mean_absolute_difference_as_percent_of_the_mean_size": 19.9, "mean_absolute_difference_in_changes_between_members_as_percent_of_their_mean_size": 18.4}}}, {"quantity": "the barrier on the lowest free path found, in meV per formula unit", "methods_and_checks": ["DFT, from structures that the learned potential PET-MAD proposed. Each semilocal functional has its own relaxations, and any other method is a single point on those of r²SCAN+rVV10. A film is a bulk cell, strained from its own composition's stress-free polar phase. A barrier is its top over the starting state, so it leaves out the larger climb from any lower structure on the way. On a free path the rows of atoms needn't reverse in step, so its barrier depends on the cell's size. The main method is r²SCAN+rVV10. The other methods have only the saddle that is highest in the main one. Barriers have no measured values. The nearest checks against measurements follow, for r²SCAN+rVV10. The steepest slope of a uniform reversal's energy against its polarisation, on the route where it's least, against the coercive fields along c of (111) HfO2 films with Ce, Y or Zr: 7.7 times as large on 5 values (mark 50%). This missed our marks. Films switch by nuclei and moving walls."], "members": [{"member": "Al", "note": "Its own record lists a doubt. The structure found as the free path's top lies no higher than an end of its path in LDA (21.2 meV per formula unit), so it's no top there, and isn't given as a barrier. The free path's top lies at 0.88 eV a cell in PET-MAD and 0.76 in r²SCAN+rVV10, where an atom has moved 0.62 Å from the path. So the search is a poor guide here, and it wasn't tested that this saddle still joins the two states.", "r²SCAN+rVV10": 23.7, "r²SCAN": 20.7, "PBEsol": 22.2, "HSE06": 19.0}, {"member": "Y", "note": "Its own record lists a doubt. In PET-MAD the free path passes through a structure 35 meV per formula unit below both polar states. The barrier that is given counts from the start, and the climb out of that structure is larger.", "r²SCAN+rVV10": 34.1, "r²SCAN": 33.5, "PBEsol": 31.1, "LDA": 34.0, "HSE06": 35.2}, {"member": "La", "note": "No value, for a reason that its own record gives."}, {"member": "Gd", "note": "Its own record lists a doubt. In PET-MAD the free path passes through a structure 34 meV per formula unit below both polar states. The barrier that is given counts from the start, and the climb out of that structure is larger.", "r²SCAN+rVV10": 33.7, "r²SCAN": 33.2, "PBEsol": 31.0, "LDA": 33.6, "HSE06": 34.8}, {"member": "Ga", "r²SCAN+rVV10": 28.9, "r²SCAN": 26.5, "PBEsol": 27.8, "LDA": 29.6, "HSE06": 25.2}, {"member": "Sc", "note": "Its own record lists a doubt. In PET-MAD the free path passes through a structure 46 meV per formula unit below both polar states. The barrier that is given counts from the start, and the climb out of that structure is larger.", "r²SCAN+rVV10": 32.9, "r²SCAN": 32.5, "PBEsol": 29.9, "LDA": 32.6, "HSE06": 34.3}, {"member": "Er", "note": "Its own record lists a doubt. In PET-MAD the free path passes through a structure 34 meV per formula unit below both polar states. The barrier that is given counts from the start, and the climb out of that structure is larger.", "r²SCAN+rVV10": 33.8, "r²SCAN": 33.2, "PBEsol": 30.9, "LDA": 33.7, "HSE06": 34.9}, {"member": "Lu", "note": "Its own record lists a doubt. In PET-MAD the free path passes through a structure 40 meV per formula unit below both polar states. The barrier that is given counts from the start, and the climb out of that structure is larger.", "r²SCAN+rVV10": 33.5, "r²SCAN": 33.0, "PBEsol": 30.6, "LDA": 33.5, "HSE06": 34.7}], "agreement": {"margin": 2.0, "all methods": {"on_each_member's_sign": {"agree": 7, "disagree": 0}, "on_each_pair's_order": {"agree": 11, "disagree": 0, "too_close_to_tell": 10}}, "r²SCAN against r²SCAN+rVV10": {"on_each_member's_sign": {"agree": 7, "disagree": 0}, "on_each_pair's_order": {"agree": 11, "disagree": 0, "too_close_to_tell": 10}, "mean_difference": -1.14, "mean_absolute_difference_as_percent_of_the_mean_size": 3.6, "mean_absolute_difference_in_changes_between_members_as_percent_of_their_mean_size": 28.0}, "PBEsol against r²SCAN+rVV10": {"on_each_member's_sign": {"agree": 7, "disagree": 0}, "on_each_pair's_order": {"agree": 11, "disagree": 0, "too_close_to_tell": 10}, "mean_difference": -2.44, "mean_absolute_difference_as_percent_of_the_mean_size": 7.8, "mean_absolute_difference_in_changes_between_members_as_percent_of_their_mean_size": 21.3}, "HSE06 against r²SCAN+rVV10": {"on_each_member's_sign": {"agree": 7, "disagree": 0}, "on_each_pair's_order": {"agree": 11, "disagree": 0, "too_close_to_tell": 10}, "mean_difference": -0.357, "mean_absolute_difference_as_percent_of_the_mean_size": 6.5, "mean_absolute_difference_in_changes_between_members_as_percent_of_their_mean_size": 67.2}, "LDA against r²SCAN+rVV10": {"on_each_member's_sign": {"agree": 6, "disagree": 0}, "on_each_pair's_order": {"agree": 5, "disagree": 0, "too_close_to_tell": 10}, "mean_difference": 0.0167, "mean_absolute_difference_as_percent_of_the_mean_size": 0.7, "mean_absolute_difference_in_changes_between_members_as_percent_of_their_mean_size": null}}}, {"quantity": "the polarisation that reverses by the tetragonal structure, in μC/cm²", "methods_and_checks": ["DFT, from structures that the learned potential PET-MAD proposed. Each semilocal functional has its own relaxations, and any other method is a single point on those of r²SCAN+rVV10. A film is a bulk cell, strained from its own composition's stress-free polar phase. The nearest checks against measurements follow, for r²SCAN+rVV10. The polarisation by the tetragonal route, against spontaneous ones inferred from Y-doped HfO2 films: 12% off on 3 values (mark 20%). This met our marks. That polarisation, against √3 times the remanent one of (111) HfO2 films with Ce, Y or Zr: 2.1 times as large on 5 values (mark 20%); the changes are 46% off; 2 of 2 go the right way. This missed our marks. A remanent value counts only the part of a film that is polar and switches."], "members": [{"member": "Al", "r²SCAN+rVV10": 43.3, "r²SCAN": 41.0, "PBEsol": 44.8, "LDA": 47.3}, {"member": "Y", "r²SCAN+rVV10": 48.6, "r²SCAN": 46.9, "PBEsol": 49.3, "LDA": 51.1}, {"member": "La", "r²SCAN+rVV10": 46.7, "r²SCAN": 44.9, "PBEsol": 47.1, "LDA": 48.1}, {"member": "Gd", "r²SCAN+rVV10": 48.5, "r²SCAN": 46.7, "PBEsol": 49.0, "LDA": 50.8}, {"member": "Ga", "r²SCAN+rVV10": 45.0, "r²SCAN": 42.7, "PBEsol": 46.0, "LDA": 48.1}, {"member": "Sc", "r²SCAN+rVV10": 50.1, "r²SCAN": 48.4, "PBEsol": 50.7, "LDA": 52.6}, {"member": "Er", "r²SCAN+rVV10": 48.9, "r²SCAN": 47.2, "PBEsol": 49.5, "LDA": 51.4}, {"member": "Lu", "r²SCAN+rVV10": 49.4, "r²SCAN": 47.7, "PBEsol": 50.0, "LDA": 51.9}], "agreement": {"margin": 0.3, "all methods": {"on_each_member's_sign": {"agree": 8, "disagree": 0}, "on_each_pair's_order": {"agree": 25, "disagree": 0, "too_close_to_tell": 3}}, "r²SCAN against r²SCAN+rVV10": {"on_each_member's_sign": {"agree": 8, "disagree": 0}, "on_each_pair's_order": {"agree": 26, "disagree": 0, "too_close_to_tell": 2}, "mean_difference": -1.87, "mean_absolute_difference_as_percent_of_the_mean_size": 3.9, "mean_absolute_difference_in_changes_between_members_as_percent_of_their_mean_size": 10.0}, "PBEsol against r²SCAN+rVV10": {"on_each_member's_sign": {"agree": 8, "disagree": 0}, "on_each_pair's_order": {"agree": 26, "disagree": 0, "too_close_to_tell": 2}, "mean_difference": 0.737, "mean_absolute_difference_as_percent_of_the_mean_size": 1.6, "mean_absolute_difference_in_changes_between_members_as_percent_of_their_mean_size": 13.8}, "LDA against r²SCAN+rVV10": {"on_each_member's_sign": {"agree": 8, "disagree": 0}, "on_each_pair's_order": {"agree": 25, "disagree": 0, "too_close_to_tell": 3}, "mean_difference": 2.6, "mean_absolute_difference_as_percent_of_the_mean_size": 5.5, "mean_absolute_difference_in_changes_between_members_as_percent_of_their_mean_size": 29.1}}}, {"quantity": "the polarisation that reverses across the cation planes, in μC/cm²", "methods_and_checks": ["DFT, from structures that the learned potential PET-MAD proposed. Each semilocal functional has its own relaxations, and any other method is a single point on those of r²SCAN+rVV10. A film is a bulk cell, strained from its own composition's stress-free polar phase. The nearest checks against measurements follow, for r²SCAN+rVV10. The polarisation by the tetragonal route, against spontaneous ones inferred from Y-doped HfO2 films: 12% off on 3 values (mark 20%). This met our marks. That polarisation, against √3 times the remanent one of (111) HfO2 films with Ce, Y or Zr: 2.1 times as large on 5 values (mark 20%); the changes are 46% off; 2 of 2 go the right way. This missed our marks. A remanent value counts only the part of a film that is polar and switches."], "members": [{"member": "Al", "r²SCAN+rVV10": 72.6, "r²SCAN": 74.1, "PBEsol": 71.4, "LDA": 71.0}, {"member": "Y", "r²SCAN+rVV10": 66.7, "r²SCAN": 67.9, "PBEsol": 66.5, "LDA": 66.6}, {"member": "La", "r²SCAN+rVV10": 65.6, "r²SCAN": 67.0, "PBEsol": 65.9, "LDA": 65.7}, {"member": "Gd", "r²SCAN+rVV10": 66.2, "r²SCAN": 67.6, "PBEsol": 66.3, "LDA": 66.3}, {"member": "Ga", "r²SCAN+rVV10": 71.1, "r²SCAN": 72.5, "PBEsol": 70.4, "LDA": 70.4}, {"member": "Sc", "r²SCAN+rVV10": 66.9, "r²SCAN": 67.9, "PBEsol": 66.6, "LDA": 66.6}, {"member": "Er", "r²SCAN+rVV10": 66.6, "r²SCAN": 67.7, "PBEsol": 66.4, "LDA": 66.4}, {"member": "Lu", "r²SCAN+rVV10": 66.6, "r²SCAN": 67.7, "PBEsol": 66.4, "LDA": 66.4}], "agreement": {"margin": 0.3, "all methods": {"on_each_member's_sign": {"agree": 8, "disagree": 0}, "on_each_pair's_order": {"agree": 18, "disagree": 0, "too_close_to_tell": 10}}, "r²SCAN against r²SCAN+rVV10": {"on_each_member's_sign": {"agree": 8, "disagree": 0}, "on_each_pair's_order": {"agree": 18, "disagree": 0, "too_close_to_tell": 10}, "mean_difference": 1.26, "mean_absolute_difference_as_percent_of_the_mean_size": 1.9, "mean_absolute_difference_in_changes_between_members_as_percent_of_their_mean_size": 8.2}, "PBEsol against r²SCAN+rVV10": {"on_each_member's_sign": {"agree": 8, "disagree": 0}, "on_each_pair's_order": {"agree": 18, "disagree": 0, "too_close_to_tell": 10}, "mean_difference": -0.3, "mean_absolute_difference_as_percent_of_the_mean_size": 0.6, "mean_absolute_difference_in_changes_between_members_as_percent_of_their_mean_size": 19.9}, "LDA against r²SCAN+rVV10": {"on_each_member's_sign": {"agree": 8, "disagree": 0}, "on_each_pair's_order": {"agree": 18, "disagree": 0, "too_close_to_tell": 10}, "mean_difference": -0.362, "mean_absolute_difference_as_percent_of_the_mean_size": 0.6, "mean_absolute_difference_in_changes_between_members_as_percent_of_their_mean_size": 22.1}}}]}